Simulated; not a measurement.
{"formula": "LaYIr2Ge4", "space_group": "Immm", "property": "relaxed structure and formation energy", "method": {"name": "r²SCAN", "program": "dft", "known_error": "On alloys and other crystals with few anions or none in our tests, it missed measured formation enthalpies by 0.05 eV per atom and volumes by 1.5% on average. Its competing phases and elements may have used any of our builds. Put on one zero, their energies agreed within 0.13 meV per atom in nine of ten, but about one magnetic run in fifty ended in another state."}, "notes": ["A learned potential took the relaxation's first steps, and DFT finished it. No distortion of lower symmetry was looked for, except any that an order of spins or orbitals brings, so the crystal may be unstable against one.", "The values with spin–orbit coupling rest on a further run, with no atom moved. All the others leave it out.", "The hull is built from a list of measured and predicted phases of these elements, in the same method. Most of those were relaxed by a learned potential and then loosely by DFT, which in a few left the potential's cell as it was.", "In our tests the cohesive energies of 22 transition metals missed by 0.4 eV per atom on average, and a compound carries its elements' errors in proportion.", "The states at the Fermi level are averaged over about 0.1 eV.", "A label such as Ge1 counts that element's sites, in the structure's order.", "The formation energy is relative to double hcp La, hcp Y (ferromagnetic in r²SCAN, unlike the real metal; the moments lower that metal by about 40 meV per Y atom), fcc Ir and diamond Ge.", "Our list of phases has no other structure of this formula, so none was compared."], "values": {"formation_energy_eV_per_atom": -0.903, "energy_above_hull_meV_per_atom": 0, "cohesive_energy_eV_per_atom": 5.63, "band_gap_eV": 0.0, "states_at_fermi_level_per_eV_per_atom": 0.37, "unenhanced_sommerfeld_coefficient_mJ_per_K2_per_mol_of_atoms": 0.86, "density_g_per_cm3": 9.53, "volume_Å3_per_atom": 19.67, "magnetic_order": "none", "formation_energy_with_spin_orbit_eV_per_atom": -0.899, "band_gap_with_spin_orbit_eV": 0.0, "states_at_fermi_level_with_spin_orbit_per_eV_per_atom": 0.38, "dimensions_of_bonding": 3, "is_polar": false, "nearest_neighbours_Å": {"Ir–Ge": 2.47, "Y–Ge": 2.97, "La–Ir": 3.25}, "neighbours": {"La": "4 Ir at 3.25 Å and 10 Ge (4 at 3.32, 2 at 3.39 and 4 at 3.42 Å)", "Y": "9 Ge (8 at 2.97 to 3.08 and 1 at 3.47 Å) and 6 Ir (2 at 3.21 and 4 at 3.27 Å)", "Ir": "5 Ge at 2.47 to 2.59 Å, 3 Y (1 at 3.21 and 2 at 3.27 Å) and 2 La at 3.25 Å", "Ge1": "2 Ir at 2.47 Å, 1 Ge at 2.55 Å, 4 La at 3.42 Å and 1 Y at 3.47 Å [4 more Ge at 3.25 Å]", "Ge2": "2 Ir at 2.51 Å, 1 Ge at 2.58 Å, 2 Y at 3.01 Å and 4 La at 3.32 Å", "Ge3": "3 Ir (2 at 2.48 and 1 at 2.59 Å), 1 Ge at 2.73 Å, 3 Y (2 at 2.97 and 1 at 3.08 Å) and 1 La at 3.39 Å [4 more Ge at 3.20 to 3.25 Å]"}, "shortest_distances_of_other_pairs_Å": {"Ir–Ir": 3.95, "La–Y": 3.98}, "lowest_mixture_of_other_formulas": [{"formula": "LaIrGe2", "space_group": "Cmcm", "share_of_atoms": 0.5, "formation_energy_eV_per_atom": -0.896, "structure_is_by_analogy": true}, {"formula": "YIrGe2", "space_group": "Immm", "share_of_atoms": 0.5, "formation_energy_eV_per_atom": -0.875, "structure_is_from": "the Materials Project"}], "energy_above_that_mixture_meV_per_atom": -18}, "structure": {"cell": {"a": 4.364, "b": 8.896, "c": 16.213}, "sites": [["La", "4g", 0, 0.2406, 0], ["Y", "4i", 0, 0, 0.2071], ["Ir", "8l", 0, 0.2471, 0.3514], ["Ge", "4i", 0, 0, 0.4213], ["Ge", "4j", 0.5, 0, 0.0795], ["Ge", "8l", 0, 0.3464, 0.201]], "relaxed_in": "r²SCAN", "before_relaxation": {"source": "a guess, made by putting other elements into another crystal's structure, and relaxing or resizing it with learned potentials", "space_group": "Immm", "cell": {"a": 4.36, "b": 8.879, "c": 16.268}, "sites": [["La", "4g", 0, 0.2465, 0], ["Y", "4i", 0, 0, 0.206], ["Ir", "8l", 0, 0.2481, 0.3512], ["Ge", "4i", 0, 0, 0.4213], ["Ge", "4j", 0.5, 0, 0.0791], ["Ge", "8l", 0, 0.3453, 0.2009]]}}, "notes_on_the_results": {"notes": ["The relaxed crystal is itself among the listed phases, one built by analogy with a form of LaTmIr₂Ge₄.", "No lower state came from starting with parallel or opposed spins."]}, "run_times": {"relaxation_and_ground_state": ["The learned potential PET-MAD, first guess at the structure, which DFT may not use (16 atoms): 19 s on 4 vCPUs (AMD EPYC).", "r²SCAN single point, 3 runs (16 atoms): from 15 s (128 k-points, light settings) to 24 s (40 k-points, spin-polarised) on 4 vCPUs (AMD EPYC), summing to 56 s.", "r²SCAN single point, 9 runs: from 11 s (16 atoms, 120 k-points, spin-polarised, light settings) to 33 s (32 atoms, 64 k-points, spin-polarised, light settings) on 16 vCPUs (AMD EPYC), summing to 2.7 min.", "r²SCAN relaxation (16 atoms, 135 k-points, 7 steps): 20 s on 16 vCPUs (AMD EPYC).", "r²SCAN single point with band energies (16 atoms, 135 k-points, bands at 123 k-points): 30 s on 16 vCPUs (AMD EPYC).", "r²SCAN single point with density of states (16 atoms, 80 k-points, 640-point k-mesh for the density of states): 17 s on 16 vCPUs (AMD EPYC).", "r²SCAN+SOC single point with density of states (16 atoms, 80 k-points, 640-point k-mesh for the density of states): 72 s on 16 vCPUs (AMD EPYC).", "Together these used 86 vCPU-minutes."]}}